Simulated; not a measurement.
{"formula": "C13H14Cl2SiZr", "space_group": "P-1", "property": "relaxed structure and formation energy", "method": {"name": "r²SCAN+rVV10", "program": "dft", "known_error": "On molecular and organic crystals with hydrogen in our tests, none with a Hubbard U, it put 14 formation energies 0.1 eV per atom below their measured enthalpies, and made volumes 5% too small, on average. Its competing phases and elements may have used any of our builds. Put on one zero, their energies agreed within 0.13 meV per atom in nine of ten, but about one magnetic run in fifty ended in another state."}, "notes": ["The hull is built from a list of measured and predicted phases of these elements, in the same method. Most of those were relaxed by a learned potential and then loosely by DFT, which in a few left the potential's cell as it was.", "In our tests the cohesive energies of 22 transition metals missed by 0.4 eV per atom on average, and a compound carries its elements' errors in proportion.", "The formation energy leaves out zero-point energy, which matters with so much hydrogen.", "The cohesive energy is relative to free atoms, and not to free molecules.", "An organic compound can lie far above the hull and still keep, since its bonds change only over high barriers.", "The groups are judged by their atoms' distances, and leave out bonds to metals.", "A label such as C1 counts that element's sites, in the structure's order.", "Our list of phases has no other structure of this formula, so none was compared.", "In a crystal of molecules, the gap in r²SCAN+rVV10 was typically 35 to 45% narrower than by G₀W₀ in our tests."], "structure": {"cell": {"a": 7.395, "b": 8.551, "c": 10.683, "alpha": 86.42, "beta": 81.16, "gamma": 88.75}, "sites": [["Zr", "2i", 0.1664, 0.2373, 0.1608], ["Si", "2i", 0.3507, 0.2157, 0.4268], ["C", "2i", 0.0791, 0.5218, 0.2084], ["C", "2i", 0.086, 0.4331, 0.3246], ["C", "2i", 0.1059, 0.9425, 0.2013], ["C", "2i", 0.1069, 0.0116, 0.3187], ["C", "2i", 0.2572, 0.527, 0.1399], ["C", "2i", 0.2702, 0.3845, 0.3298], ["C", "2i", 0.2831, 0.9534, 0.1324], ["C", "2i", 0.2901, 0.2149, 0.6031], ["C", "2i", 0.2875, 0.0631, 0.3243], ["C", "2i", 0.3744, 0.4403, 0.2123], ["C", "2i", 0.3945, 0.0296, 0.2059], ["C", "2i", 0.4164, 0.7569, 0.5319], ["C", "2i", 0.4792, 0.2956, 0.5977], ["H", "2i", 0.0115, 0.1057, 0.831], ["H", "2i", -0.0115, 0.0255, 0.3907], ["H", "2i", 0.0301, 0.5948, 0.6031], ["H", "2i", 0.042, 0.4275, 0.8239], ["H", "2i", 0.1709, 0.2778, 0.6488], ["H", "2i", 0.2931, 0.0972, 0.6492], ["H", "2i", 0.2963, 0.5838, 0.0469], ["H", "2i", 0.3257, 0.9132, 0.0386], ["H", "2i", 0.3239, 0.6722, 0.5872], ["H", "2i", 0.3411, 0.8663, 0.5184], ["H", "2i", 0.4518, 0.7368, 0.321], ["H", "2i", 0.4606, 0.4227, 0.5937], ["H", "2i", 0.4622, 0.9433, 0.822], ["H", "2i", 0.4802, 0.5789, 0.8159], ["Cl", "2i", 0.16, 0.7661, 0.8569], ["Cl", "2i", 0.2962, 0.2593, 0.9367]], "relaxed_in": "r²SCAN+rVV10", "before_relaxation": {"source": "a measured one from the Crystallography Open Database", "space_group": "P-1", "cell": {"a": 7.391, "b": 8.701, "c": 10.8, "alpha": 86.89, "beta": 82.13, "gamma": 88.32}, "sites": [["Zr", "2i", 0.1639, 0.2377, 0.1613], ["Si", "2i", 0.3549, 0.2201, 0.4238], ["C", "2i", 0.075, 0.5169, 0.2085], ["C", "2i", 0.0877, 0.431, 0.3229], ["C", "2i", 0.1049, 0.95, 0.203], ["C", "2i", 0.1106, 0.0201, 0.318], ["C", "2i", 0.2484, 0.5214, 0.1398], ["C", "2i", 0.2726, 0.3844, 0.3267], ["C", "2i", 0.2787, 0.9584, 0.1342], ["C", "2i", 0.2893, 0.2195, 0.5971], ["C", "2i", 0.2911, 0.0695, 0.3222], ["C", "2i", 0.3706, 0.4382, 0.2102], ["C", "2i", 0.3937, 0.0339, 0.2048], ["C", "2i", 0.4153, 0.7567, 0.5282], ["C", "2i", 0.4782, 0.2947, 0.5986], ["H", "2i", 0.0007, 0.1061, 0.8203], ["H", "2i", 0.0108, 0.0166, 0.3906], ["H", "2i", 0.0124, 0.5784, 0.605], ["H", "2i", 0.0362, 0.4261, 0.8143], ["H", "2i", 0.1825, 0.2866, 0.6246], ["H", "2i", 0.2779, 0.1155, 0.6391], ["H", "2i", 0.2831, 0.5824, 0.0593], ["H", "2i", 0.3181, 0.9104, 0.0526], ["H", "2i", 0.342, 0.675, 0.5769], ["H", "2i", 0.3434, 0.8539, 0.5215], ["H", "2i", 0.4622, 0.7457, 0.3293], ["H", "2i", 0.4663, 0.4083, 0.6004], ["H", "2i", 0.471, 0.9571, 0.817], ["H", "2i", 0.4934, 0.5647, 0.8111], ["Cl", "2i", 0.162, 0.765, 0.8574], ["Cl", "2i", 0.2907, 0.2561, 0.9412]]}}, "values": {"formation_energy_eV_per_atom": -0.227, "energy_above_hull_meV_per_atom": 156, "cohesive_energy_eV_per_atom": 4.95, "band_gap_eV": 2.93, "gap_is_direct": false, "least_direct_gap_eV": 2.95, "density_g_per_cm3": 1.8, "volume_Å3_per_atom": 10.74, "magnetic_order": "none", "covalent_groups_of_non_metals_per_formula_unit": {"C13H14Si": 1}, "dimensions_of_bonding": 0, "is_polar": false, "nearest_neighbours_Å": {"C–H": 1.08, "C–C": 1.4, "Si–C": 1.86, "Zr–Cl": 2.44}, "neighbours": {"Zr": "2 Cl at 2.44 and 2.45 Å and 10 C at 2.48 to 2.58 Å", "Si": "4 C (1 at 1.86 and 3 at 1.87 Å) [SiC₄, with angles of 81 to 126°; 1 more C at 2.33 Å]", "C1, C2, C3, C4, C5, C7, C10 and C11": "1 H at 1.08 Å, 2 C at 1.40 to 1.43 Å (C–C–C 108 to 109°) and 1 Zr at 2.48 to 2.58 Å", "C6 and C9": "2 C at 1.42 to 1.43 Å (106° apart), 1 Si at 1.86 to 1.87 Å and 1 Zr at 2.48 to 2.49 Å", "C8 and C12": "2 H at 1.09 Å (109° apart), 1 C at 1.56 to 1.57 Å and 1 Si at 1.87 Å (C–C–Si 85°)", "C13": "2 H at 1.09 Å (108° apart) and 2 C at 1.56 and 1.57 Å (C–C–C 101°)", "H1, H2, H3, H4, H5, H6, H7, H8, H9, H10, H11, H12, H13 and H14": "1 C at 1.08 to 1.09 Å", "Cl1 and Cl2": "1 Zr at 2.44 to 2.45 Å"}, "shortest_distances_of_other_pairs_Å": {"Zr–Si": 3.33}, "lowest_mixture_of_other_formulas": [{"formula": "CH4", "space_group": "I-43m", "share_of_atoms": 0.565, "formation_energy_eV_per_atom": -0.258, "structure_is_from": "the Materials Project"}, {"formula": "C", "share_of_atoms": 0.266}, {"formula": "Zr6CCl14", "space_group": "Cmce", "share_of_atoms": 0.085, "formation_energy_eV_per_atom": -2.137, "structure_is_from": "the Materials Project"}, {"formula": "SiC", "space_group": "P6_3mc", "share_of_atoms": 0.065, "formation_energy_eV_per_atom": -0.324, "structure_is_from": "the Materials Project"}, {"formula": "Zr2CCl2", "space_group": "P-3m1", "share_of_atoms": 0.02, "formation_energy_eV_per_atom": -1.791, "structure_is_by_analogy": true}], "energy_above_that_mixture_meV_per_atom": 156}, "measured": ["Measured at 130 K: a = 7.391 Å, b = 8.701 Å, c = 10.800 Å, α = 86.89°, β = 82.13° and γ = 88.32° (Peckham et al., Organometallics, 2001; COD 4077260). The relaxed volume is 3.0% smaller. In the measured cell, the relaxed fractional coordinates put every atom but H within 0.09 Å of its measured place, and every H within 0.28 Å. A measured place of H is often rough, above all where it was found with X-rays, which hardly see H and put it too near the atom that it is bonded to."], "notes_on_the_results": {"notes": ["DFT reaches this structure both by itself and after a learned potential has taken the relaxation's first steps. No distortion of lower symmetry was looked for, except any that an order of spins or orbitals brings, so the crystal may be unstable against one.", "Through its 10 C and 2 Cl, Zr shares an edge with 1 Si. Through its 4 C, Si shares an edge with 1 Zr.", "The strongest bonds, judged by their lengths, form separate ZrSiC₁₃H₁₄Cl₂ groups, and the shortest contact between those is H–H at 2.26 Å. Between atoms other than H it is C–C at 3.43 Å.", "The formation energy is relative to ω-Zr (lower in r²SCAN+rVV10 than its usual form), diamond Si, graphite, H₂ molecules and Cl₂ molecules.", "No moments survive from a start with parallel spins.", "The band gap is indirect, from the zone-boundary point k = (0.5, 0, 0.5) to Γ. The least direct gap lies at Γ. Here k is in the reciprocal axes of the conventional cell."]}, "run_times": {"relaxation_and_ground_state": ["The learned potential PET-MAD, first guess at the structure, which DFT may not use (62 atoms): 56 s on 4 vCPUs (AMD EPYC).", "r²SCAN+rVV10 single point, 2 runs (62 atoms, spin-polarised): 10 s (12 k-points) and 14 s (18 k-points) on 16 vCPUs (AMD EPYC).", "r²SCAN+rVV10 relaxation, 5 runs (62 atoms): from 12 s (18 k-points, 2 steps) to 27 s (12 k-points, 10 steps) on 16 vCPUs (AMD EPYC), summing to 98 s.", "r²SCAN+rVV10 single point with band energies, 2 runs (62 atoms, 18 k-points): 10 s (bands at 14 k-points) and 65 s (bands at 95 k-points) on 16 vCPUs.", "Together these used 56 vCPU-minutes."]}}